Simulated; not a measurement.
{"subject": "Segregation of Cl in place of Si to the coincidence interface of tetragonal MoSi2(110) with two sheets of graphene", "series": ["Guests in place of Si at the coincidence interface of tetragonal MoSi2(110) with two sheets of graphene, in which the guest changes", "Cl in place of Si at the interfaces of MoSi2 (C11b), in which the other material or the faces that meet changes"], "method": "Plane-wave PAW r²SCAN+rVV10, at a cutoff of 450 eV, with no spin–orbit coupling, zero-point energy or entropy. The periodic cell has 124 sites and one guest for every 0.71 nm² of the interface, 9.0 Å from its images. Its size is fixed, and its second interface, whose atoms are held, is 14.6 Å away across the MoSi2. The learned potential PET-MAD proposed forms at the interface from 101 starts. r²SCAN+rVV10 relaxed 15 of those forms, mostly the likeliest to be lowest. The perfect crystal, in a cell of 81 sites, was searched likewise. Throughout, the perfect crystal included, the guest replaces one Si atom. It may prefer another sort of site, which isn't compared here. A guest beside a vacancy wasn't tried, and a large one may lie lower there. Nor was it tried on the sites of the C or inside that, where it may lie lower. Relaxations ran to 0.015 eV/Å, looser than the program's default, on 6 k-points with a Gaussian smearing of 0.25 eV. Each energy is a single point on 36 k-points, at a smearing of 0.15 eV, with a search for lower electronic states, extrapolated to no smearing. In those the program solves a few k-points and interpolates to the rest, which isn't its default, and the search's trials take a coarser mesh. The other cells' meshes are about as dense. The other methods are such single points on r²SCAN+rVV10's lowest structures, scaled to their own volume of MoSi2: rev-vdW-DF2 (390 eV, lengths × 1.0065) and RPBE+D4 (390 eV, lengths × 0.9919). Neighbours are an element's atoms up to 1.25 times as far as its nearest. A segregation energy is a form's energy less that of the guest's lowest form in the perfect crystal, so a negative one means that the interface binds it. The perfect crystal's lowest form was also relaxed in r²SCAN in a cell of 432 sites. That changes its lowest energy by +0.02 eV in r²SCAN, +0.02 eV in RPBE and +0.01 eV in rev-vdW-DF2, and the segregation energies count from there. r²SCAN+rVV10 takes r²SCAN's change. RPBE+D4 takes RPBE's change. Whether the guest would dissolve or precipitate isn't tested.", "known_errors": "In our tests on 6 cases at interfaces, twice the area moved the lowest segregation energy by 0.04 eV on average (8% of the mean size, and at most 0.11 eV), and the change in the work of separation by 0.07 eV on average (8% of the mean size, and at most 0.18 eV). Harder searches on other potentials found a form over 0.05 eV lower, in the bulk or at the interface, in none of 20 random cases, and on the faces in 4 of 20. None of those tests had a compound wire or SiO2. In MoSi2 and WSi2 a defect's energy can converge slowly with the cell's size. So a weak binding's sign may differ at a lower coverage. ", "lab_check": "Too few measurements could be compared to pass or fail our segregation energies at interfaces. Against the only one, a loosely measured enthalpy at Al's interface with Al₂O₃, r²SCAN bound the guest too weakly, by 57% of the measured size.", "clean_interface": {"method": "r²SCAN+rVV10", "surface_cells_of_wire_and_partner": [4, 13], "angle_between_their_shortest_lattice_vectors_deg": 13.9, "wire_strain_percent": 0, "partner_principal_strains_percent": [2.1, 1.8], "wire_thickness_A": 14.6, "partner_thickness_A": 6.7, "wire_atoms_in_a_full_layer": 12, "wire_atoms_added_at_the_interface": 0, "wires_outer_layers": [{"atoms": 12, "spacing_from_the_partners_first_layer_A": 3.38}], "pairs_across_the_interface": {"Mo-C": {"shortest_A": 3.4}, "Si-C": {"shortest_A": 3.37}}, "work_of_separation_J_m2": 0.48, "work_of_parting_one_layer_within_the_wire_J_m2": 4.67, "found_by": "learned potentials' searches over translations and the number of the wire's formula units, with the lowest forms relaxed in r²SCAN+rVV10. The orientation and termination were chosen, and the interface was kept sharp."}, "doubts": ["Some of these results are doubtful; see the notes after them."], "in_the_perfect_crystal": [{"form": "in place of Si", "r²SCAN+rVV10": {"site_without_the_guest": {"neighbours": "9 Si at a mean 2.87 Å and 5 Mo at a mean 2.60 Å", "Voronoi_volume_A3": 13.3}, "guest_to_neighbours_A": {"Mo": [2.45, 2.72, 2.72, 2.72, 2.72], "Si": [2.66, 2.66, 2.66, 2.66, 2.78, 3.2, 3.2, 3.2, 3.2]}, "guest_Voronoi_volume_A3": 14.2, "largest_move_of_the_host_A": 0.12, "guest_Bader_charge_e": -0.69}}], "at_the_interface": [{"form": "in place of Si, 0.8 Å from the plane", "such_places_per_nm2": 1.42, "r²SCAN+rVV10": {"site_without_the_guest": {"neighbours": "4 Si at a mean 2.61 Å, 4 Mo at a mean 2.60 Å and 7 C at a mean 3.80 Å", "Voronoi_volume_A3": 16.2}, "guest_off_that_site_A": 1.39, "guest_to_neighbours_A": {"Si": [2.18], "Mo": [2.5, 2.53], "C": [2.94, 2.95, 2.99, 3.02, 3.06, 3.07]}, "guest_Voronoi_volume_A3": 18.9, "largest_move_of_the_host_A": 0.38, "guest_Bader_charge_e": -0.79, "segregation_energy_eV": -3.85}}, {"form": "in place of Si, 0.8 Å from the plane", "such_places_per_nm2": 1.42, "r²SCAN+rVV10": {"site_without_the_guest": {"neighbours": "6 Si at a mean 2.79 Å and 4 Mo at a mean 2.60 Å", "Voronoi_volume_A3": 16.2}, "guest_off_that_site_A": 1.37, "guest_to_neighbours_A": {"Si": [2.2], "Mo": [2.5, 2.53], "C": [2.85, 2.87, 3.04, 3.08, 3.24, 3.26, 3.54]}, "guest_Voronoi_volume_A3": 19.1, "largest_move_of_the_host_A": 0.34, "guest_Bader_charge_e": -0.78, "segregation_energy_eV": -3.83}}, {"form": "in place of Si, 0.8 Å from the plane (the roomiest site)", "such_places_per_nm2": 1.42, "r²SCAN+rVV10": {"site_without_the_guest": {"neighbours": "4 Si at a mean 2.60 Å and 4 Mo at a mean 2.60 Å", "Voronoi_volume_A3": 16.2}, "guest_off_that_site_A": 1.36, "guest_to_neighbours_A": {"Si": [2.19], "Mo": [2.5, 2.53], "C": [2.82, 2.91, 2.97, 3.15, 3.2, 3.31, 3.47]}, "guest_Voronoi_volume_A3": 19.1, "largest_move_of_the_host_A": 0.34, "guest_Bader_charge_e": -0.79, "segregation_energy_eV": -3.83}}, {"form": "in place of Si, 0.8 Å from the plane", "such_places_per_nm2": 1.42, "r²SCAN+rVV10": {"site_without_the_guest": {"neighbours": "4 Si at a mean 2.61 Å, 4 Mo at a mean 2.60 Å and 8 C at a mean 3.82 Å", "Voronoi_volume_A3": 16.2}, "guest_off_that_site_A": 1.42, "guest_to_neighbours_A": {"Si": [2.18], "Mo": [2.51, 2.53], "C": [2.85, 2.88, 3.0, 3.07, 3.18, 3.22]}, "guest_Voronoi_volume_A3": 19.2, "largest_move_of_the_host_A": 0.38, "guest_Bader_charge_e": -0.79, "segregation_energy_eV": -3.82}}, {"form": "in place of Si, 0.8 Å from the plane", "such_places_per_nm2": 1.42, "r²SCAN+rVV10": {"site_without_the_guest": {"neighbours": "6 Si at a mean 2.79 Å, 4 Mo at a mean 2.60 Å and 8 C at a mean 3.83 Å", "Voronoi_volume_A3": 16.2}, "guest_off_that_site_A": 1.39, "guest_to_neighbours_A": {"Si": [2.18], "Mo": [2.5, 2.53], "C": [2.76, 2.91, 2.96, 3.26, 3.31, 3.33, 3.44]}, "guest_Voronoi_volume_A3": 19.3, "largest_move_of_the_host_A": 0.4, "guest_Bader_charge_e": -0.79, "segregation_energy_eV": -3.78}}, {"form": "in place of Si, 0.8 Å from the plane", "such_places_per_nm2": 1.42, "r²SCAN+rVV10": {"site_without_the_guest": {"neighbours": "6 Si at a mean 2.79 Å, 4 Mo at a mean 2.60 Å and 8 C at a mean 3.82 Å", "Voronoi_volume_A3": 16.2}, "guest_off_that_site_A": 1.38, "guest_to_neighbours_A": {"Si": [2.19], "Mo": [2.51, 2.52], "C": [2.71, 2.99, 3.02, 3.06]}, "guest_Voronoi_volume_A3": 19.4, "largest_move_of_the_host_A": 0.38, "guest_Bader_charge_e": -0.79, "segregation_energy_eV": -3.78}}, {"form": "in place of Si, 3.9 Å from the plane (the tightest site)", "such_places_per_nm2": 1.42, "r²SCAN+rVV10": {"site_without_the_guest": {"neighbours": "5 Mo at a mean 2.59 Å and 7 Si at a mean 2.77 Å", "Voronoi_volume_A3": 13.2}, "guest_to_neighbours_A": {"Mo": [2.36, 2.54, 2.62, 2.63, 2.79], "Si": [2.7, 2.7, 2.72, 2.77, 2.78, 3.17, 3.18, 3.27, 3.28]}, "guest_Voronoi_volume_A3": 14.0, "largest_move_of_the_host_A": 0.28, "guest_Bader_charge_e": -0.7, "segregation_energy_eV": -0.41}}], "lowest_form": {"segregation_energy_eV": {"r²SCAN+rVV10": -3.85, "rev-vdW-DF2": -3.3, "RPBE+D4": -3.44}, "agreement": "The methods agree on the sign. In r²SCAN+rVV10, rev-vdW-DF2 and RPBE+D4 the interface binds the guest. They span 0.55 eV, or 14% of the largest."}, "cohesion": {"method": "The cell is parted between its two materials by 13 Å of vacuum, with a dipole correction, and relaxed. The change in the work of separation is the guest's energy on the faces less that in its lowest form at the interface (Rice and Wang's measure), so a positive one strengthens it and a negative one embrittles it. This is ideal brittle parting, with no plasticity, and it matters only as far as the guest gathers there. r²SCAN+rVV10 relaxed 2 of the potential's forms on the faces. The two materials stay joined at the cell's second interface.", "lab_check": "This sort missed its lab check, of the sign of a guest's effect on adhesion. With the guest in the lowest form that counted on either face, r²SCAN (in some cases r²SCAN+rVV10) had the right sign in 12 of 13 cases where it lowers a measured adhesion, and in 6 of 11 where it raises one (3 of 11 before we found values on oxides' faces unsound, and stopped counting them). With the guest kept on the wire's face those were 9 of 13 and 9 of 11. Most of the measurements are loose, and a bare face can be far more reactive than a real one.", "doubts": ["Some of these results are doubtful; see the notes after them."], "with_the_guest_on_the_face_of_the_wire": {"form": "1.8 Å beyond the outermost plane of the face of MoSi2, with one Si site left empty 2.3 Å away", "r²SCAN+rVV10": {"site_without_the_guest": {"neighbours": "4 Si at a mean 2.60 Å and 4 Mo at a mean 2.60 Å"}, "guest_off_that_site_A": 2.3, "guest_to_neighbours_A": {"Si": [2.3], "Mo": [2.63]}, "largest_move_of_the_host_A": 0.18, "guest_Bader_charge_e": -0.72, "change_in_work_function_eV": 0.29, "segregation_energy_eV": -4.93}, "change_in_work_of_separation_eV_per_guest": {"r²SCAN+rVV10": -1.09, "rev-vdW-DF2": -1.0, "RPBE+D4": -1.26}, "at_this_coverage": {"r²SCAN+rVV10": {"J_m2": -0.25, "percent_of_the_clean_work": -51.6}}, "agreement": "The methods agree on the sign. In r²SCAN+rVV10, rev-vdW-DF2 and RPBE+D4 it lowers the work of this parting, which may not be the easiest. They span 0.26 eV, or 21% of the largest."}, "with_the_guest_on_the_face_of_the_other_material": "No form there counted, so there's no value, though that parting may be the easier one.", "notes_on_the_results": {"doubts": ["In RPBE+D4, on the faces, the program questioned a state or an energy (dispersion_reference_change)."]}}, "structure": {"about": "The lowest form at the interface, relaxed in r²SCAN+rVV10, in Å, from the guest outwards. The interface is normal to z.", "cell": [[9.019, 0.0, 0.0], [4.488, 7.823, 0.0], [0.143, -0.216, 21.327]], "atoms": "Cl 0.00 0.00 0.00; Si -0.10 1.88 -1.10; Mo -2.26 0.31 -1.02; Mo 2.30 0.27 -1.02; C 1.21 -0.43 2.64; C 0.86 0.97 2.65; C 0.17 -1.44 2.62; C -0.53 1.37 2.63; C -1.22 -1.03 2.61; C -1.57 0.37 2.62; Si -2.19 -2.32 -0.99; Si 1.16 -0.39 -3.14; Si 2.29 -2.34 -0.95; Si -1.12 0.88 -3.18; C 2.60 -0.83 2.58; C 1.90 1.97 2.58; Si 2.22 2.92 -0.92; Mo 0.02 -3.70 -0.97; Si -2.31 2.92 -0.91; Mo -1.14 -1.69 -3.25; C 0.52 -2.84 2.54; C -0.88 2.78 2.57; C -2.26 -2.04 2.56; C -2.96 0.77 2.56; Mo 1.13 2.24 -3.21; Si 1.11 -2.97 -3.12; C 3.64 0.17 2.56; C 3.29 1.57 2.55; C 2.95 -2.24 2.56; C 1.55 3.38 2.56; C 1.91 -3.24 2.55; C 0.16 3.78 2.54; C -0.52 -3.84 2.52; Si -3.36 -0.37 -3.19; C -2.27 3.18 2.56; C -1.91 -3.44 2.54; Si 3.38 0.92 -3.18; Si -4.51 -0.98 -1.02; C -3.64 -1.64 2.55; C -3.99 -0.23 2.55; Si 4.51 1.58 -1.00; Si -1.13 3.57 -3.19; Mo 3.41 -1.68 -3.23; Si -3.37 -2.98 -3.19; Si 0.01 -1.04 -5.45; C 4.33 2.57 2.53; Si 0.02 1.58 -5.44; C -0.24 0.08 5.78; Mo -4.47 -3.55 -1.03; Si 3.40 3.55 -3.15; Mo 2.26 0.28 -5.44; C 1.15 -0.32 5.78; Mo -2.24 0.28 -5.46; C -4.68 -2.64 2.53; C -0.59 1.48 5.78; C -1.28 -0.92 5.80; C 1.50 -1.72 5.79; C 2.19 0.68 5.79; Si -2.22 -2.33 -5.42; C 0.45 2.49 5.79; C -0.92 -2.33 5.81; Si 2.28 -2.33 -5.43; C -2.67 -0.52 5.78; C -1.98 1.88 5.78; C 0.47 -2.73 5.79; C 1.84 2.08 5.81; Mo 0.03 -3.64 -5.45; Si -2.26 2.88 -5.44; Si 2.26 2.88 -5.45; C -3.02 0.88 5.78; C 5.71 2.17 2.55; C 3.58 0.28 5.79; C 2.89 -2.13 5.80; Mo 5.65 2.23 -3.21; C -1.96 -3.33 5.79; C -3.70 -1.53 5.79; C -2.33 3.29 5.77; C 3.93 -1.12 5.81; Si -4.50 -1.03 -5.45; C 2.88 3.09 5.79; Si 4.53 1.59 -5.44; C -3.35 -2.93 5.78; C 4.61 1.28 5.78; C 4.27 2.69 5.78; Si 1.15 -0.37 -7.69; Si -1.12 0.92 -7.69; Mo -4.48 -3.64 -5.46; Mo -1.11 -1.68 -7.70; Mo 1.14 2.23 -7.70; C -4.39 -3.93 5.77; Si 1.15 -2.99 -7.69; Si -3.36 -0.38 -7.69; Si 3.39 0.92 -7.69; Si -1.11 3.54 -7.69; Mo 3.40 -1.68 -7.70; C 5.31 3.69 5.77; C -5.77 -3.53 5.78; Si -3.36 -2.99 -7.69; Si 3.40 3.54 -7.69; Si -0.99 0.69 9.15; Si 1.32 -0.58 9.14; Mo -0.96 -1.90 9.20; Mo 1.28 2.02 9.20; Si -3.19 -0.59 9.15; Si 1.27 -3.22 9.16; Si -0.95 3.33 9.16; Mo 5.65 2.23 -7.70; Si 3.51 0.69 9.15; Mo -3.22 2.00 9.21; Si 0.01 -1.04 -9.97; Si 0.03 1.59 -9.97; Mo -2.24 0.27 -9.93; Mo 2.27 0.27 -9.93; Si -3.24 -3.22 9.14; Si 3.57 3.33 9.15; Si -2.21 -2.33 -9.97; Si 2.29 -2.33 -9.96; Mo 0.03 -3.64 -9.93; Si -2.26 2.87 -9.96; Si 2.25 2.87 -9.96; Mo -5.48 -1.90 9.20; Si -4.50 -1.04 -9.96; Si 4.54 1.58 -9.96; Mo -4.48 -3.64 -9.93"}, "notes_on_the_results": {"doubts": ["In RPBE+D4, at the interface, the program questioned a state or an energy (dispersion_reference_change)."]}, "run_times": ["r²SCAN+rVV10 stresses of the perfect crystal, for its lattice, in the DFT code (3 atoms): 45 s on 16 vCPUs (AMD EPYC).", "relaxations with the learned potential PET-MAD, which propose the guest's sites, 3 runs (81 to 124 atoms): 47 to 288 s each on 16 vCPUs (AMD EPYC).", "r²SCAN+rVV10 relaxation, 24 runs (81 to 124 atoms): 73 to 811 s each on 8 vCPUs (AMD EPYC, Intel Xeon).", "r²SCAN+rVV10 single point, with a search for lower electronic states, in the DFT code, 10 runs (81 to 124 atoms): 321 to 1,651 s each on 8 vCPUs (AMD EPYC, Intel Xeon).", "rev-vdW-DF2 stresses of the perfect crystal, for its lattice, in the DFT code (3 atoms): 36 s on 16 vCPUs (Intel Xeon).", "rev-vdW-DF2 single point, with a search for lower electronic states, in the DFT code, 7 runs (81 to 124 atoms): 102 to 443 s each on 8 vCPUs (AMD EPYC, Intel Xeon).", "RPBE+D4 stresses of the perfect crystal, for its lattice, in the DFT code (3 atoms): 41 s on 16 vCPUs (AMD EPYC).", "RPBE+D4 single point, with a search for lower electronic states, in the DFT code, 5 runs (81 to 124 atoms): 183 to 525 s each on 8 vCPUs (AMD EPYC, Intel Xeon).", "r²SCAN+rVV10 single point, with a search for lower electronic states, in the DFT code (124 atoms): 36 s on one H200.", "r²SCAN+rVV10 single point, with a search for lower electronic states, in the DFT code, 2 runs (124 atoms): 505 to 803 s each on 16 vCPUs (AMD EPYC, Intel Xeon).", "rev-vdW-DF2 single point, with a search for lower electronic states, in the DFT code, 2 runs (124 atoms): 209 to 311 s each on 16 vCPUs (AMD EPYC).", "RPBE+D4 single point, with a search for lower electronic states, in the DFT code, 2 runs (124 atoms): 150 to 481 s each on 16 vCPUs (AMD EPYC, Intel Xeon).", "r²SCAN relaxation (81 atoms): 347 s on 8 vCPUs (Intel Xeon).", "r²SCAN single point, with a search for lower electronic states, in the DFT code, 2 runs (81 atoms): 231 to 237 s each on 8 vCPUs (AMD EPYC).", "PBEsol stresses of the perfect crystal, for its lattice, in the DFT code (3 atoms): 20 s on 16 vCPUs (AMD EPYC).", "PBEsol single point, with a search for lower electronic states, in the DFT code, 2 runs (81 atoms): 127 to 141 s each on 8 vCPUs (AMD EPYC).", "RPBE stresses of the perfect crystal, for its lattice, in the DFT code (3 atoms): 19 s on 16 vCPUs (AMD EPYC).", "RPBE single point, with a search for lower electronic states, in the DFT code, 2 runs (81 atoms): 194 to 352 s each on 8 vCPUs (AMD EPYC, Intel Xeon).", "r²SCAN relaxation (432 atoms): 22 s on one H100.", "r²SCAN single point, with a search for lower electronic states, in the DFT code, 2 runs (432 atoms): 69 to 87 s each on one H100.", "PBEsol single point, with a search for lower electronic states, in the DFT code, 2 runs (432 atoms): 21 to 34 s each on one H100.", "RPBE single point, with a search for lower electronic states, in the DFT code, 2 runs (432 atoms): 23 to 35 s each on one H100.", "rev-vdW-DF2 single point, with a search for lower electronic states, in the DFT code, 2 runs (432 atoms): 25 to 34 s each on one H100."]}